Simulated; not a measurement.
{"formula": "ScZr3Mo8", "space_group": "R3m", "property": "electric field gradients and quadrupole couplings", "method": {"name": "r²SCAN", "program": "dft", "known_error": "In our tests on 74 crystals, 83 quadrupole couplings of various elements lay typically 10% from the measured ones, and within 25% four times in five, though small ones can be far off."}, "notes": ["The gradients are for atoms at rest. Vzz is the tensor's principal value of largest size. A coupling is the size of eQVzz/h, for the isotope's tabulated quadrupole moment Q (Stone, IAEA, INDC(NDS)-0833, 2021). A site's number counts its element's sites in the structure's order."], "caution": "Some of these results are doubtful; see the notes after them.", "values": {"sites": {"Sc": {"Vzz_1e21_V_per_m2": 0.04, "asymmetry": 0.0, "Vzz_axis": "along c (towards a neighbouring Zr)", "isotope": "45Sc", "quadrupole_coupling_size_MHz": 0.237, "highest_NQR_line_MHz": 0.051}, "Zr1": {"Vzz_1e21_V_per_m2": 0.44, "asymmetry": 0.0, "isotope": "91Zr", "quadrupole_coupling_size_MHz": 1.88, "highest_NQR_line_MHz": 0.564}, "Zr2": {"Vzz_1e21_V_per_m2": -0.15, "asymmetry": 0.0, "isotope": "91Zr", "quadrupole_coupling_size_MHz": 0.63, "highest_NQR_line_MHz": 0.189}, "Zr3": {"Vzz_1e21_V_per_m2": -0.43, "asymmetry": 0.0, "isotope": "91Zr", "quadrupole_coupling_size_MHz": 1.84, "highest_NQR_line_MHz": 0.553}, "Mo1": {"Vzz_1e21_V_per_m2": 0.92, "asymmetry": 0.0, "isotope": "95Mo", "quadrupole_coupling_size_MHz": 0.49, "highest_NQR_line_MHz": 0.147}, "Mo2": {"Vzz_1e21_V_per_m2": null}, "Mo3": {"Vzz_1e21_V_per_m2": -0.53, "asymmetry": 0.01, "isotope": "95Mo", "quadrupole_coupling_size_MHz": 0.28, "highest_NQR_line_MHz": 0.084}, "Mo4": {"Vzz_1e21_V_per_m2": 0.81, "asymmetry": 0.98, "isotope": "95Mo", "quadrupole_coupling_size_MHz": 0.43, "highest_NQR_line_MHz": 0.114}}}, "structure": {"cell": {"a": 5.363, "c": 26.271}, "sites": [["Sc", "3a", 0, 0, 0], ["Zr", "3a", 0, 0, 0.125], ["Zr", "3a", 0, 0, 0.5002], ["Zr", "3a", 0, 0, 0.6252], ["Mo", "3a", 0, 0, 0.3126], ["Mo", "3a", 0, 0, 0.8126], ["Mo", "9b", 0.1667, 0.8333, 0.3958], ["Mo", "9b", 0.1665, 0.8335, 0.896]], "relaxed_in": "r²SCAN", "starting_structure": "a guess, made by putting other elements into another crystal's structure, and relaxing or resizing it with learned potentials"}, "ground_state": {"method": "r²SCAN", "program": "dft", "energy_above_hull_meV_per_atom": 0, "magnetic_order": "none"}, "notes_on_the_results": {"notes": ["In 10²¹ V/m², Vzz comes out as +0.23 (asymmetry 0.00) at Mo2. That isn't given as a value, since it changes much with the k-points.", "At Zr1, Zr2, Zr3, Mo1, Mo3 and Mo4, a coarser mesh of k-points may change the gradient by up to a quarter, or by 0.04 × 10²¹ V/m² where it is small.", "Where the asymmetry is near 1, Vzz's sign and axis say little."]}, "run_times": {"this_property": ["r²SCAN single point with electric field gradients (12 atoms, 864 k-points): 18 s on 16 vCPUs (AMD EPYC).", "r²SCAN single point with electric field gradients (12 atoms, 500 k-points): 38 s on 4 vCPUs (AMD EPYC).", "Together these used 7.3 vCPU-minutes."]}}